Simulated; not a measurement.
{"formula": "BaAgIrF6", "space_group": "P312", "property": "large polarons", "method": {"name": "r²SCAN, by Fröhlich's model and Feynman's solution of it, from the band masses, the Born charges and the vibrations at Γ", "program": "dft", "known_error": "In our tests on six simple semiconductors and halides, the electrons' coupling lay within 20% of the value that follows from measurements in five (listed by Devreese, arXiv:cond-mat/0004497) and was half of it in CuCl (whose measured phonon we took from memory), and holes, edges of d or f bands and compounds of Pb, Bi or Po weren't tested."}, "notes": ["Spin–orbit coupling is left out. Where an edge is made of the levels of Ir, other than s levels, it can change that carrier's mass severalfold, and the other values change with the mass.", "Masses are in electron masses, at the polar phonons' energy from each band edge, and α is the Fröhlich coupling. The model leaves out short-range forces, which can trap a carrier whatever its α.", "Here k is in the reciprocal vectors of the cell that is given.", "The remaining notes are on the crystal's structure and ground state.", "r²SCAN puts Cu's and Ag's filled d levels too high, so such a compound's gap is typically 1 to 2 eV too narrow, and can close.", "With spin–orbit coupling a gap in r²SCAN is usually too narrow, so it needn't be nearer the real one than the gap without."], "caution": "Some of these results are doubtful; see the notes after them.", "values": {"electron_frohlich_coupling": null, "electron_polaron_binding_meV": null, "electron_polaron_mass_m_e": null, "hole_frohlich_coupling": null, "hole_polaron_binding_meV": null, "hole_polaron_mass_m_e": null, "mean_longitudinal_polar_phonon_meV": null}, "structure": {"cell": {"a": 5.931, "c": 5.243}, "sites": [["Ag", "1a", 0, 0, 0], ["Ba", "1d", "1/3", "2/3", 0.5], ["Ir", "1e", "2/3", "1/3", 0], ["F", "6l", 0.3855, 0.0511, 0.785]], "relaxed_in": "r²SCAN", "starting_structure": "a calculated one from the Alexandria database"}, "ground_state": {"method": "r²SCAN", "program": "dft", "energy_above_hull_meV_per_atom": 99, "magnetic_order": "none"}, "notes_on_the_results": {"notes": ["A vibration at Γ is imaginary, at 41i cm⁻¹, so the crystal would distort. That vibration's kinetic energy is 44% F, 28% Ag, 17% Ir and 11% Ba.", "ε∞ is 2.50. What follows is for the undistorted crystal, and leaves out any vibration that stays imaginary with the long wave's own field. By the others, 1/ε∞ − 1/ε₀, as a mean over directions, is 0.226. The longitudinal polar modes that screen most lie between 11 and 65 meV. One mean stands for them only roughly. Of all this, only ε∞ counts as a value.", "Electrons, at Γ: the conductivity mass is 0.60, and α uses ⟨√m⟩² = 0.60. Summed over the polar modes, α is 3.89, and with a mean phonon of 31 meV the length √(ħ/2mω) is 14.2 Å. The polaron is bound by 128 meV, and its mass is 1.5. None of these numbers for the electrons counts as a value, since the crystal would distort.", "Holes, at a point near k = (0.32, 0.32, 0.5): the conductivity mass is 18, and α uses ⟨√m⟩² = 20. Summed over the polar modes, α is 22.25, and with a mean phonon of 31 meV the length √(ħ/2mω) is 2.5 Å. The polaron is bound by 1720 meV, and its mass is 94000. The polaron's binding and mass are unsure, since so strongly coupled a carrier may well trap itself and hop, which a large polaron's model doesn't describe. None of these numbers for the holes counts as a value, since the crystal would distort, and since in r²SCAN another valley at M, or a flat stretch of the band, lies within 0.05 eV of their edge, and the model leaves that out."]}, "run_times": {"this_property": ["r²SCAN DFPT Γ-point phonons, permittivity and Born charges with their ground state (9 atoms, 5×5×5 k-mesh, further k-points of its own for the field's response): 25 s on 16 vCPUs (Intel Xeon).", "r²SCAN single point with band energies, 5 runs (9 atoms, 80 k-points): from 7 s (bands at 1 k-point) to 19 s (bands at 56 k-points) on 4 vCPUs (Intel Xeon), summing to 66 s.", "r²SCAN single point with band energies (9 atoms, 80 k-points, bands at 197 k-points): 12 s on 16 vCPUs (Intel Xeon).", "Together these used 14 vCPU-minutes."]}}